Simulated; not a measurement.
{"formula": "AgCuCl4", "space_group": "C2/c", "property": "relaxed structure and formation energy", "method": {"name": "r²SCAN+U+rVV10 (U = 3 eV on Cu)", "program": "dft", "known_error": "On oxides, oxysalts and halides of mono- and divalent Cu in our tests, each left out of the fit of its elements' energies, it missed measured formation enthalpies by 0.02 eV per atom on average. Its competing phases and elements may have used any of our builds. Put on one zero, their energies agreed within 0.13 meV per atom in nine of ten, but about one magnetic run in fifty ended in another state."}, "notes": ["The hull is built from a list of measured and predicted phases of these elements, in the same method. Most of those were relaxed by a learned potential and then loosely by DFT, which in a few left the potential's cell as it was.", "The energies of the metals with a U, and of O₂, F₂ and Cl₂, each have a shift that is fitted to measured formation enthalpies.", "A label such as Cl1 counts that element's sites, in the structure's order.", "The formation energy is relative to fcc Ag, Cu's fitted energy and Cl₂'s fitted energy.", "Its gap is called direct or indirect in the zone of the magnetic cell, which is twice as large as the crystal's primitive cell and folds its bands.", "r²SCAN+U+rVV10 can choose the wrong magnetic order, or give one to a crystal that really has none.", "Where Cu is beyond divalent, the gap and the moments can be false: r²SCAN with a U gave both to LaCuO₃, whose films are paramagnetic metals (Wang et al., arXiv:2504.07369, 2025)."], "caution": "Some of these results are doubtful; see the notes after them.", "values": {"formation_energy_eV_per_atom": -0.614, "energy_above_hull_meV_per_atom": 8, "band_gap_eV": 0.51, "gap_is_direct": false, "least_direct_gap_eV": 0.58, "density_g_per_cm3": 3.76, "volume_Å3_per_atom": 23.05, "magnetic_order": "antiferromagnetic", "kind_of_order_is_decided_in_this_method": true, "net_moment_μB_per_formula_unit": 0.0, "dimensions_of_bonding": 1, "is_polar": false, "nearest_neighbours_Å": {"Cu–Cl": 2.26, "Ag–Cl": 2.43}, "neighbours": {"Ag": "6 Cl (2 at 2.43, 2 at 2.48 and 2 at 3.04 Å) [AgCl₆ octahedron, uneven bonds, angles 83 to 99°]", "Cu": "6 Cl (2 at 2.26, 2 at 2.30 and 2 at 2.96 Å)", "Cl1": "2 Cu at 2.30 and 2.96 Å and 2 Ag at 2.48 and 3.04 Å", "Cl2": "1 Cu at 2.26 Å and 1 Ag at 2.43 Å (Cu–Cl–Ag 94°)"}, "shortest_distances_of_other_pairs_Å": {"Ag–Cu": 3.44, "Cu–Cu": 3.93, "Ag–Ag": 3.96}, "lowest_mixture_of_other_formulas": [{"formula": "CuCl2", "space_group": "C2/m", "share_of_atoms": 0.5, "formation_energy_eV_per_atom": -0.754, "structure_is_from": "the Materials Project"}, {"formula": "Ag3Cl5", "space_group": "C2/m", "share_of_atoms": 0.444, "formation_energy_eV_per_atom": -0.551, "structure_is_by_analogy": true}, {"formula": "Cl2", "share_of_atoms": 0.056}], "energy_above_that_mixture_meV_per_atom": 8}, "structure": {"cell": {"a": 6.873, "b": 13.485, "c": 6.924, "beta": 120.45}, "sites": [["Ag", "4e", 0, 0.1762, 0.25], ["Cu", "4e", 0, 0.6788, 0.25], ["Cl", "8f", 0.2384, 0.1995, 0.7564], ["Cl", "8f", 0.2316, 0.4404, 0.7517]], "relaxed_in": "r²SCAN+U+rVV10 (U = 3 eV on Cu)", "before_relaxation": {"source": "a calculated one from the Alexandria database", "space_group": "C2/c", "cell": {"a": 6.955, "b": 14.173, "c": 7.677, "beta": 116.68}, "sites": [["Ag", "4e", 0, 0.1763, 0.25], ["Cu", "4e", 0, 0.6776, 0.25], ["Cl", "8f", 0.2265, 0.2081, 0.7445], ["Cl", "8f", 0.2261, 0.4354, 0.7472]]}}, "notes_on_the_results": {"notes": ["DFT reaches this structure both by itself and after a learned potential has taken the relaxation's first steps. No distortion of lower symmetry was looked for, except any that an order of spins or orbitals brings, so the crystal may be unstable against one.", "Through its 6 Cl, Ag shares edges with 2 Ag and 4 Cu, and corners with 2 Cu. Through its 6 Cl, Cu shares edges with 4 Ag and 2 Cu, and corners with 2 Ag.", "The strongest bonds, judged by their lengths, form chains, and the shortest contact between those is Cu–Cl at 2.96 Å.", "Another structure of this formula, one built by analogy with a form of AgAuCl₄, in space group C2/c too but with its atoms arranged differently, lies 24 meV per atom above the crystal.", "In its magnetic order, a distortion strains the crystal by up to 0.3% and shifts atoms by up to 0.01 Å, which is averaged out in the structure that is given.", "Occupations of the d shells' natural orbitals, out of 1 for each spin, with U = 3 eV on Cu: Cu, majority 1.00 × 3, 0.99 × 2 and minority 1.00 × 3, 0.99, 0.46.", "The electrons with a U may settle in several states, and this is the lowest that a search found in this cell.", "The crystal has moments on Ag, which has no U, and in our tests on such compounds the gap in r²SCAN+U+rVV10 was typically a third of HSE06's."]}, "run_times": {"relaxation_and_ground_state": ["The learned potential PET-MAD, first guess at the structure, which DFT may not use (12 atoms): 14 s on 4 vCPUs (Intel Xeon).", "r²SCAN+U+rVV10 single point, 5 runs (12 atoms): from 14 s (90 k-points, light settings) to 33 s (36 k-points, spin-polarised) on 4 vCPUs (Intel Xeon), summing to 2.2 min.", "r²SCAN+U+rVV10 single point, 33 runs (spin-polarised, light settings): from 7 s (12 atoms, 60 k-points) to 68 s (24 atoms, 72 k-points) on 16 vCPUs, summing to 12 min.", "r²SCAN+U+rVV10 search for the lowest filling of the orbitals, 3 runs (spin-polarised, light settings): from 64 s (24 atoms, 6 k-points) to 3.3 min (12 atoms, 10 k-points) on 4 vCPUs (Intel Xeon), summing to 6.7 min.", "r²SCAN+U+rVV10 relaxation, 8 runs (spin-polarised): from 18 s (12 atoms, 60 k-points, 2 steps) to 82 s (24 atoms, 40 k-points, 6 steps) on 16 vCPUs, summing to 5.2 min.", "r²SCAN+U+rVV10 single point with band energies, 3 runs (24 atoms, 80 k-points, spin-polarised): from 50 s (bands at 17 k-points) to 2.7 min (bands at 148 k-points) on 16 vCPUs (Intel Xeon), summing to 5.1 min.", "Together these used 6.6 vCPU-hours."]}}